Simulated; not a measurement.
{"formula": "Na2CuSbS3", "space_group": "P2_1/c", "property": "lattice thermal conductivity", "of": {"temperature_K": 300}, "method": {"name": "the phonons' Boltzmann equation with three-phonon, four-phonon and isotope scattering, and wave-like tunnelling between branches, on forces from r²SCAN", "program": "The DFT code, phono3py 4.13 and FourPhonon 1.3, with our own scripts for the force constants", "known_error": "In our tests near 300 K, some in PBEsol, crystals that were too anharmonic for this method or had imaginary modes came out at 0.3 to 4 times the measured value."}, "notes": ["The crystal is taken as perfectly ordered, and any mixing of its elements on one kind of site, as in a solid solution, would usually lower the conductivity, and greatly if their masses differ widely.", "An element's sites are numbered in the order in which the structure lists them.", "Wavevectors q are in the reciprocal axes of the conventional cell.", "The values leave out spin–orbit coupling.", "The remaining notes are on the crystal's structure and ground state.", "r²SCAN puts Cu's and Ag's filled d levels too high, so such a compound's gap is typically 0.6 to 1.1 eV too narrow, and can close."], "caution": "Some of these results are doubtful; see the notes after them.", "structure": {"cell": {"a": 5.852, "b": 16.945, "c": 7.035, "beta": 117.46}, "sites": [["Na", "4e", 0.0718, 0.1145, 0.1179], ["Na", "4e", 0.3446, 0.0392, 0.6926], ["Cu", "4e", 0.3934, 0.2154, 0.9064], ["Sb", "4e", 0.2442, 0.6731, 0.0184], ["S", "4e", 0.1591, 0.5557, 0.8048], ["S", "4e", 0.2078, 0.1979, 0.5476], ["S", "4e", 0.4169, 0.6125, 0.3719]], "relaxed_in": "r²SCAN", "starting_structure": "a calculated one from the Materials Project"}, "values": {"conductivity_W_per_m_K": null}, "ground_state": {"method": "r²SCAN", "program": "dft", "energy_above_hull_meV_per_atom": 0, "magnetic_order": "none"}, "notes_on_the_results": {"notes": ["The conductivity isn't settled, since at 300 K the calculated widths of its phonons are on average 8.7% of their frequencies, and we trust this perturbation theory only up to 8%. Without four-phonon scattering, whose calculated rates are unsure once they are so high, the mean width would be 4.1%. The fitted force constants give no imaginary phonon.", "The solution itself came to 0.54 W/(m K), as a mean over directions. That and the figures below may be far off, and count as no values. In our tests, crystals that were too anharmonic mostly came out at 0.4 to 0.9 times their measured conductivities, but CuI at 4 times. The force constants were fitted to the forces in 70 randomly displaced supercells, with Born charges found by perturbation theory with r²SCAN.", "By direction, the solution came to 0.66 W/(m K) along a, 0.40 along b and 0.55 along c, and its principal values are 0.40, 0.55 and 0.68. The lowest lies along b.", "The heat capacity is 1.75 MJ/(m³ K). In displacements as large as classical thermal motion's, the cubic forces are 24% of the harmonic ones. The strongest bonds set that figure, which says little of a loosely held atom. Over all the modes, most of which carry little heat, the phonons' widths are on average 8.7% of their frequencies, and would be 4.1% without four-phonon scattering. Four-phonon collisions make 25% of the scattering of those that carry the heat.", "Half of the heat is carried by phonons below 34 cm⁻¹, and nine tenths below 159, in a spectrum that reaches 360 and whose widest gap runs from 221 to 267. Half is carried by free paths of over 5.3 nm, in modes that hold 0.69% of the heat capacity. Half is carried by phonons that are faster than 1.9 km/s, and half by those that live longer than 2.5 ps. These medians follow whichever modes still carry the heat, so more scattering can raise them.", "By frequency, in steps of 50 cm⁻¹ from zero, the shares of the heat are 68, 11, 11, 3, 1, 1 and 6%. By branch, counted from the lowest at each wavevector, the first 6 carry 20, 24, 15, 5, 6 and 1%, and the other 78 together 30%.", "These are the 8 modes with the largest shares of the heat on this mesh of 189 wavevectors, each with its number of equivalent wavevectors, its frequency, speed and lifetime, and their joint share: branch 2 at q = (1/9, 0, 0), ×2, 18 cm⁻¹, 2.7 km/s, 16 ps, 4.4%; branch 3 at q = (1/9, 0, 0), ×2, 30 cm⁻¹, 4.0 km/s, 6.5 ps, 4.0%; branch 2 at q = (0, 1/3, 0), ×2, 15 cm⁻¹, 2.2 km/s, 18 ps, 3.6%; branch 2 at q = (0, 1/3, 1/7), ×4, 23 cm⁻¹, 2.2 km/s, 7.4 ps, 2.4%; branch 2 at q = (1/9, 1/3, 0), ×4, 23 cm⁻¹, 2.4 km/s, 6.1 ps, 2.4%; branch 3 at q = (1/9, 0, −1/7), ×2, 28 cm⁻¹, 3.4 km/s, 4.5 ps, 2.1%; branch 1 at q = (0, 0, 1/7), ×2, 15 cm⁻¹, 2.0 km/s, 13 ps, 2.1%; branch 3 at q = (0, 1/3, 0), ×2, 24 cm⁻¹, 3.0 km/s, 5.5 ps, 2.1%. The modes nearest Γ also stand for the longer waves that the mesh misses, so their shares, and those of the lowest frequencies, depend on the mesh. The four-phonon rates are sampled at random, so the lifetime and share of a mode that is scattered mostly that way can be far off.", "It would be 31% higher without four-phonon scattering, the same with one isotope of each element, and 1% lower by relaxation times, which treat every collision as resisting the flow. Tunnelling between modes gives 40% of it, or 0.22 W/(m K), which is left out of the shares of the heat above. Our own correction for the longest sound waves, which phono3py's mesh samples poorly, gives 10% of the conductivity. In grains of 100 nm, whose walls scatter every phonon, it is 0.51 W/(m K), or 94% as much. That includes 0.22 W/(m K) of tunnelling, which was calculated again with the walls' scattering added to the modes' widths. Of the heat in those grains, tunnelling aside, half is carried below 38 cm⁻¹ and nine tenths below 166, and the lowest three branches carry 54%. With tunnelling, the conductivity within such a grain is 0.62 W/(m K) along a, 0.37 along b and 0.53 along c. Tunnelling isn't calculated again for the mean values without four-phonon scattering and with one isotope of each element, but is held at 0.22 W/(m K).", "By the fitted force constants, the lowest optical mode at Γ is 33 cm⁻¹, with 43% of its kinetic energy on Sb, 28% on Cu and 23% on S (13% on S2); and the lowest mode of the waves that double the cell, at q = (0, 1/2, 0), is 22 cm⁻¹, with 38% of its kinetic energy on Sb, 28% on S (10% on S2), 22% on Cu and 13% on Na. Under 40 cm⁻¹ the fit can be off by tens of cm⁻¹, and can hide a weak instability. A mode can be low because its atoms are heavy, so these shares needn't show which atom is held most loosely.", "At 300 K its phonons are strongly damped. Heat then also shifts their frequencies, which is left out, and can change the value by a third or more.", "A separate calculation of its harmonic spectrum, by frozen waves, found no imaginary mode at its own wavevectors."]}, "run_times": {"this_property": ["Drawing of randomly displaced supercells: 3 s on 4 vCPUs (AMD EPYC).", "r²SCAN single point, 74 runs: from 11 s (84 atoms, 4 k-points) to 2.9 min (140 atoms, 12 k-points) on 16 vCPUs, summing to 33 min.", "r²SCAN DFPT permittivity and Born charges with their ground state (28 atoms, 24 k-points, 126-point k-mesh for the density and further k-points of its own for the field's response): 4.1 min on 16 vCPUs (AMD EPYC).", "phono3py and FourPhonon, phonon Boltzmann transport with three-phonon scattering and randomly sampled four-phonon processes, after a fit of force constants to given forces (28 atoms, 189 three-phonon q-points): 11 min on 16 vCPUs (AMD EPYC).", "Together these used 13 vCPU-hours."]}}